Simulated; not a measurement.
{"formula": "YScIr2Ga4", "space_group": "Amm2", "property": "relaxed structure and formation energy", "method": {"name": "r²SCAN", "program": "dft", "known_error": "On alloys and other crystals with few anions or none in our tests, it missed measured formation enthalpies by 0.05 eV per atom and volumes by 1.5% on average. Its competing phases and elements may have used any of our builds. Put on one zero, their energies agreed within 0.13 meV per atom in nine of ten, but about one magnetic run in fifty ended in another state."}, "notes": ["A learned potential took the relaxation's first steps, and DFT finished it. No distortion of lower symmetry was looked for, except any that an order of spins or orbitals brings, so the crystal may be unstable against one.", "The values with spin–orbit coupling rest on a further run, with no atom moved. All the others leave it out.", "The hull is built from a list of measured and predicted phases of these elements, in the same method. Most of those were relaxed by a learned potential and then loosely by DFT, which in a few left the potential's cell as it was.", "In our tests the cohesive energies of 22 transition metals missed by 0.4 eV per atom on average, and a compound carries its elements' errors in proportion.", "The states at the Fermi level are averaged over about 0.1 eV.", "A label such as Ir1 counts that element's sites, in the structure's order.", "Our list of phases has no other structure of this formula, so none was compared."], "values": {"formation_energy_eV_per_atom": -0.805, "energy_above_hull_meV_per_atom": 50, "cohesive_energy_eV_per_atom": 5.02, "band_gap_eV": 0.0, "states_at_fermi_level_per_eV_per_atom": 0.58, "unenhanced_sommerfeld_coefficient_mJ_per_K2_per_mol_of_atoms": 1.37, "density_g_per_cm3": 9.47, "volume_Å3_per_atom": 17.46, "magnetic_order": "none", "formation_energy_with_spin_orbit_eV_per_atom": -0.801, "band_gap_with_spin_orbit_eV": 0.0, "states_at_fermi_level_with_spin_orbit_per_eV_per_atom": 0.56, "dimensions_of_bonding": 3, "is_polar": true, "nearest_neighbours_Å": {"Ir–Ga": 2.55, "Ga–Ga": 2.57, "Sc–Ir": 2.83, "Y–Ir": 2.83}, "neighbours": {"Y": "3 Ir (1 at 2.83 and 2 at 3.00 Å) and 10 Ga (4 at 3.00, 2 at 3.12 and 4 at 3.29 Å)", "Sc": "3 Ir (1 at 2.83 and 2 at 3.00 Å) and 10 Ga (4 at 2.95, 2 at 3.06 and 4 at 3.30 Å)", "Ir1": "6 Ga (2 at 2.58 and 4 at 2.61 Å) and 3 Y (1 at 2.83 and 2 at 3.00 Å)", "Ir2": "6 Ga (2 at 2.55 and 4 at 2.57 Å) and 3 Sc (1 at 2.83 and 2 at 3.00 Å)", "Ga1": "3 Ir (1 at 2.55 and 2 at 2.61 Å), 2 Ga at 2.69 and 2.76 Å, 2 Sc at 2.95 Å and 3 Y (1 at 3.12 and 2 at 3.29 Å) [2 more Ga at 3.19 Å]", "Ga2": "2 Ga at 2.57 and 2.76 Å, 3 Ir (2 at 2.57 and 1 at 2.58 Å), 2 Y at 3.00 Å and 3 Sc (1 at 3.06 and 2 at 3.30 Å) [2 more Ga at 3.19 Å]"}, "shortest_distances_of_other_pairs_Å": {"Y–Sc": 3.7}, "lowest_mixture_of_other_formulas": [{"formula": "Sc6Ir5Ga7", "space_group": "P6_3/mcm", "share_of_atoms": 0.375, "formation_energy_eV_per_atom": -0.943, "structure_is_from": "OQMD"}, {"formula": "Y2Ir3Ga5", "space_group": "Ibam", "share_of_atoms": 0.347, "formation_energy_eV_per_atom": -0.843, "structure_is_from": "Alexandria"}, {"formula": "Y2Ir3Ga9", "space_group": "Cmcm", "share_of_atoms": 0.194, "formation_energy_eV_per_atom": -0.739, "structure_is_from": "the Materials Project"}, {"formula": "YGa2", "space_group": "P6/mmm", "share_of_atoms": 0.083, "formation_energy_eV_per_atom": -0.773, "structure_is_from": "the Materials Project"}], "energy_above_that_mixture_meV_per_atom": 50}, "structure": {"cell": {"a": 6.648, "b": 4.251, "c": 9.887}, "sites": [["Y", "2a", 0, 0, 0], ["Sc", "2b", 0.5, 0, 0.1645], ["Ir", "2a", 0, 0, 0.2861], ["Ir", "2b", 0.5, 0, 0.8783], ["Ga", "4c", 0.2024, 0, 0.7148], ["Ga", "4c", 0.3069, 0, 0.4451]], "relaxed_in": "r²SCAN", "before_relaxation": {"source": "a calculated one from the Open Quantum Materials Database", "space_group": "Amm2", "cell": {"a": 6.889, "b": 4.211, "c": 9.925}, "sites": [["Y", "2a", 0, 0, 0], ["Sc", "2b", 0.5, 0, 0.1556], ["Ir", "2a", 0, 0, 0.287], ["Ir", "2b", 0.5, 0, 0.8702], ["Ga", "4c", 0.2036, 0, 0.7128], ["Ga", "4c", 0.3066, 0, 0.4394]]}}, "notes_on_the_results": {"notes": ["The formation energy is relative to hcp Y (ferromagnetic in r²SCAN, unlike the real metal; the moments lower that metal by about 40 meV per Y atom), hcp Sc (ferromagnetic in r²SCAN, unlike the real metal; the moments lower that metal by about 40 meV per Sc atom), fcc Ir and α-Ga.", "No lower state came from starting with parallel or opposed spins."]}, "run_times": {"relaxation_and_ground_state": ["The learned potential PET-MAD, first guess at the structure, which DFT may not use (8 atoms): 11 s on 4 vCPUs (AMD EPYC).", "r²SCAN single point, 8 runs (8 atoms): from 13 s (320 k-points, light settings) to 36 s (600 k-points) on 4 vCPUs, summing to 2.9 min.", "r²SCAN single point, 4 runs (16 atoms, spin-polarised, light settings): from 16 s (120 k-points) to 22 s (160 k-points) on 16 vCPUs (AMD EPYC), summing to 77 s.", "r²SCAN relaxation (8 atoms, 300 k-points, 6 steps): 12 s on 16 vCPUs (AMD EPYC).", "r²SCAN single point with band energies (8 atoms, 320 k-points, bands at 261 k-points): 17 s on 16 vCPUs (AMD EPYC).", "r²SCAN single point with density of states (8 atoms, 144 k-points, 1,152-point k-mesh for the density of states): 34 s on 4 vCPUs (AMD EPYC).", "r²SCAN+SOC single point with density of states (8 atoms, 144 k-points, 1,152-point k-mesh for the density of states): 29 s on 16 vCPUs (AMD EPYC).", "Together these used 51 vCPU-minutes."]}}